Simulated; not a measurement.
{"formula": "Ni6GaAl", "space_group": "P4/mmm", "property": "orbital make-up of the electronic states", "method": {"name": "r²SCAN, with Löwdin's projections of the states", "program": "our DFT code", "known_error": "In our tests on 61 crystals, our DFT code and VASP agreed within 0.05 eV on a centre and 1 point on a share nine times in ten, but another choice of orbitals often changes a share by 10 to 60% of itself, and typically moves a centre by 0.1 eV, or by 0.3 for an early metal's d and 0.7 for a metal's p."}, "notes": ["Our DFT code projects the states on free atoms' orbitals, made orthogonal by Löwdin's method, and our own script averages over energy, so counts and shares are approximate.", "A shell's centre is the mean energy of the middle 80% of its filled states, over all its element's atoms, and its marks are the means around their 10% and 90% points. Its count includes its share of the bonds, so a formally empty shell has one too.", "Energies are from the Fermi level, and states are counted down to −12 eV, or −17 for Ga 4s, Ga 4p and Al 3p. A shell may have gaps between its marks, so its centre is a mean and needn't be a level. Weight in a distant band can pull a mark far out, and the centre too.", "Densities of states are of both spins, and are converged to about 5%, except beside narrow peaks and in dips. Those at the Fermi level are averaged over about 0.1 eV, so beside a steep edge they take in its tail.", "The rest of the states lies in shells that aren't named, such as most elements' outer s, or in no orbital, as between the atoms. Most metals' empty p shells aren't projected on, so their neighbours' counts and shares take in part of that weight.", "The remaining notes are on the crystal's structure and ground state.", "r²SCAN can give a metal moments that are too large, or that the real one lacks, and can choose the wrong order."], "structure": {"cell": {"a": 3.532, "c": 7.068}, "sites": [["Ni", "1a", 0, 0, 0], ["Ni", "1b", 0, 0, 0.5], ["Ni", "4i", 0, 0.5, 0.2508], ["Ga", "1c", 0.5, 0.5, 0], ["Al", "1d", 0.5, 0.5, 0.5]], "relaxed_in": "r²SCAN", "starting_structure": "a calculated one from the Materials Project"}, "values": {"filled_shells": {"Ni 3d": {"electrons_per_atom": 8.8, "centre_eV": -2.03, "lower_mark_eV": -3.8, "upper_mark_eV": -0.7}, "Ga 4s": {"electrons_per_atom": 1.3, "centre_eV": -7.37, "lower_mark_eV": -9.9, "upper_mark_eV": -1.9}, "Ga 4p": {"electrons_per_atom": 2.5, "centre_eV": -4.39, "lower_mark_eV": -7.5, "upper_mark_eV": -1.9}, "Al 3p": {"electrons_per_atom": 2.4, "centre_eV": -4.35, "lower_mark_eV": -7.4, "upper_mark_eV": -1.8}}, "states_at_the_fermi_level_per_eV_per_atom": 0.51, "mean_states_per_eV_per_atom_in_ranges_from_the_fermi_level": {"−1.5 to 0 eV": 1.89, "−0.3 to 0 eV": 0.51, "0 to 0.3 eV": 0.66, "0 to 1.5 eV": 0.43}, "shares_at_the_fermi_level_percent": {"Ni 3d": 80, "Ga 4p": 4, "Al 3p": 3, "Ga 4s": 2, "the rest": 11}, "states_at_the_fermi_level_per_eV_per_atom_of_its_element": {"Ni 3d": 0.55, "Ga 4s": 0.1, "Ga 4p": 0.15, "Al 3p": 0.12}}, "ground_state": {"method": "r²SCAN", "program": "our DFT code", "energy_above_hull_meV_per_atom": 0, "magnetic_order": "ferromagnetic"}, "notes_on_the_results": {"notes": ["Within 1.5 eV of the Fermi level the density of states, per eV and atom and averaged over about 0.1 eV, is highest (3.02) at −1.25 eV. It stays above half of that from −2.03 to −0.53 eV, which reaches beyond those 1.5 eV. Within 1.5 eV of the Fermi level it is lowest (0.27) at +0.65 eV."]}, "run_times": {"this_property": ["Our DFT code, r²SCAN single point with density of states (8 atoms, 500 k-points, 3,610-point k-mesh for the density of states, spin-polarised): 33 s on 16 vCPUs (AMD EPYC)."]}}